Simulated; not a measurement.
{"formula": "V3(PO4)2", "space_group": "P2_1/c", "property": "band gap", "method": {"name": "HSE06, without phonons or spin–orbit coupling", "program": "dft", "known_error": "In our tests on seven magnetic oxides of Ti or V, HSE06's gap was 0.9 to 2.2 eV wider than the measured one."}, "notes": ["Whether the gap is direct is judged in the zone of the magnetic cell, which is twice as large as the crystal's primitive cell and folds its bands.", "Excitations within a partly filled d shell can absorb light far below this gap.", "The remaining notes are on the crystal's structure and ground state.", "r²SCAN+U can choose the wrong magnetic order, or give one to a crystal that really has none."], "structure": {"cell": {"a": 6.031, "b": 4.823, "c": 10.402, "beta": 91.38}, "sites": [["V", "2a", 0, 0, 0], ["V", "4e", 0.2549, 0.0111, 0.7265], ["P", "4e", 0.2501, 0.5762, 0.9049], ["O", "4e", 0.0425, 0.7278, 0.8381], ["O", "4e", 0.2304, 0.2389, 0.3986], ["O", "4e", 0.2439, 0.6867, 0.0434], ["O", "4e", 0.4449, 0.692, 0.8297]], "relaxed_in": "r²SCAN+U (U = 1 eV on V)", "starting_structure": "a calculated one from the Alexandria database"}, "values": {"band_gap_eV": 3.85, "gap_type": "direct", "least_direct_gap_eV": 3.85, "sizes_of_the_largest_moments_within_atomic_spheres_μB": {"V": 2.27}}, "ground_state": {"method": "r²SCAN+U", "program": "dft", "energy_above_hull_meV_per_atom": 23, "band_gap_eV": 2.91, "magnetic_order": "antiferromagnetic"}, "run_times": {"this_property": ["HSE06 single point with band energies (52 atoms, 12 k-points, bands at 4 k-points, spin-polarised): 1.8 min on 32 vCPUs (Intel Xeon)."]}}